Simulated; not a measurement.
{"formula": "BaZnSi", "space_group": "Pmmm", "property": "orbital make-up of the electronic states", "method": {"name": "r²SCAN, with Löwdin's projections of the states", "program": "our DFT code", "known_error": "In our tests on 61 crystals, our DFT code and VASP agreed within 0.05 eV on a centre and 1 point on a share nine times in ten, but another choice of orbitals often changes a share by 10 to 60% of itself, and typically moves a centre by 0.1 eV, or by 0.3 for an early metal's d and 0.7 for a metal's p."}, "notes": ["Our DFT code projects the states on free atoms' orbitals, made orthogonal by Löwdin's method, and our own script averages over energy, so counts and shares are approximate.", "A shell's centre is the mean energy of the middle 80% of its filled states, over all its element's atoms, and its marks are the means around their 10% and 90% points. Its count includes its share of the bonds, so a formally empty shell has one too.", "In our tests against measurement (in arXiv:1505.05245 and arXiv:2007.11150), r²SCAN put the d states of Zn and Cd 1.6 to 3.2 eV too high.", "Energies are from the Fermi level, and states are counted down to −17 eV. A shell may have gaps between its marks, so its centre is a mean and needn't be a level. Weight in a distant band can pull a mark far out, and the centre too.", "Densities of states are of both spins, and are converged to about 5%, except beside narrow peaks and in dips. Those at the Fermi level are averaged over about 0.1 eV, so beside a steep edge they take in its tail.", "The rest of the states lies in shells that aren't named, such as most elements' outer s, or in no orbital, as between the atoms. Most metals' empty p shells aren't projected on, so their neighbours' counts and shares take in part of that weight.", "The empty d shell of Ba is projected on for the shares, and not for the counts.", "The d shell of Ba is wide enough to take in part of the neighbours' states, so its weight at the Fermi level can be too high.", "These states are calculated without spin–orbit coupling, which would split Ba 5p."], "structure": {"cell": {"a": 4.307, "b": 4.958, "c": 7.524}, "sites": [["Ba", "1a", 0, 0, 0], ["Ba", "1d", 0.5, 0, 0.5], ["Zn", "2r", 0, 0.5, 0.3257], ["Si", "2t", 0.5, 0.5, 0.1618]], "relaxed_in": "r²SCAN", "starting_structure": "a calculated one from the Alexandria database"}, "values": {"filled_shells": {"Ba 5p": {"electrons_per_atom": 6.0, "centre_eV": -13.61, "lower_mark_eV": -13.9, "upper_mark_eV": -13.1}, "Zn 3d": {"electrons_per_atom": 10.0, "centre_eV": -7.2, "lower_mark_eV": -7.5, "upper_mark_eV": -6.9}, "Si 3p": {"electrons_per_atom": 3.9, "centre_eV": -2.03, "lower_mark_eV": -5.9, "upper_mark_eV": -0.4}}, "states_at_the_fermi_level_per_eV_per_atom": 0.37, "mean_states_per_eV_per_atom_in_ranges_from_the_fermi_level": {"−1.5 to 0 eV": 0.59, "−0.3 to 0 eV": 0.48, "0 to 0.3 eV": 0.41, "0 to 1.5 eV": 0.42}, "shares_at_the_fermi_level_percent": {"Ba 5d": 49, "Si 3p": 29, "Zn 3d": 1, "the rest": 21}, "states_at_the_fermi_level_per_eV_per_atom_of_its_element": {"Ba 5d": 0.54, "Zn 3d": 0.008, "Si 3p": 0.32}}, "ground_state": {"method": "r²SCAN", "program": "our DFT code", "energy_above_hull_meV_per_atom": 43, "magnetic_order": "none"}, "notes_on_the_results": {"notes": ["Within 1.5 eV of the Fermi level the density of states, per eV and atom and averaged over about 0.1 eV, is highest (0.83) at −0.40 eV. It stays above half of that from −1.78 to −0.08 eV, which reaches beyond those 1.5 eV. Within 1.5 eV of the Fermi level it is lowest (0.23) at the upper end of that range.", "The remaining notes are on the crystal's structure and ground state.", "The crystal lies 43 meV per atom above another structure of this formula, a measured one (COD 1527803) in space group P6_3/mmc."]}, "run_times": {"this_property": ["Our DFT code, r²SCAN single point with density of states, 2 runs (6 atoms, 280 k-points, 1,755-point k-mesh for the density of states): 16 to 22 s each on 16 vCPUs (Intel Xeon).", "Of these, the runs added for the analysis of the shells (methods run: r²SCAN) used 4.3 vCPU-minutes.", "Of these, the runs added for the analysis of the Fermi level (methods run: r²SCAN) used 5.9 vCPU-minutes.", "A calculation may also rest on runs that weren't added for it."]}}